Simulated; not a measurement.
{"formula": "FeCoP", "space_group": "Pnma", "property": "surface energy and work function", "of": {"face": "(2 1 0)", "termination": "P, with Fe at 0.21 Å beneath it as cut"}, "method": {"name": "r²SCAN on a slab", "program": "dft", "known_error": "In our r²SCAN tests on four faces of Fe and Ni, work functions were 0.25 to 1.0 eV too low, and Fe's mean surface energy matched measurement; other magnets' are untested."}, "notes": ["The slab was started in the crystal's magnetic order, and no other was tried at the face.", "The surface stress is rough: in our test on one face of a metal, it went from 0.8 to 1.9 N/m with the mesh and the thickness.", "The moments are sizes, for each element's outermost atoms, however deep those lie. Each is within a sphere whose radius is about 0.4 of its atom's shortest bond, so a change in that bond at the face changes the value by that alone.", "The cut breaks 20.6 Fe–Co (2.63 to 2.71 Å), 13.7 Co–P (2.20 to 2.21 Å), 13.7 Fe–P (2.45 to 2.52 Å), 3.4 Co–Co (2.51 Å) and 3.4 Fe–Fe (2.74 Å) bonds per nm², for the two new faces together.", "The slab is bare and stoichiometric. A learned potential (PET-OMat) chose its cut and starting positions, from which r²SCAN relaxed it. A reconstruction may have been missed, and no other thickness was tried.", "The remaining notes are on the crystal's structure and ground state.", "r²SCAN can give a metal moments that are too large, or that the real one lacks, and can choose the wrong order."], "structure": {"cell": {"a": 5.761, "b": 3.473, "c": 6.454}, "sites": [["Fe", "4c", 0.035, 0.25, 0.1608], ["Co", "4c", 0.1389, 0.25, 0.5655], ["P", "4c", 0.2613, 0.25, 0.8775]], "relaxed_in": "r²SCAN", "starting_structure": "a calculated one from the Materials Project", "slab": {"atoms": 60, "thickness_A": 11.1, "surface_cell": {"a": 6.45, "b": 9.02, "gamma": 90.0}}}, "values": {"surface_energy_J_per_m2": 1.65, "work_function_eV": 4.75, "tensile_surface_stress_averaged_over_directions_N_per_m": 2.4, "outer_atoms_move_out_from_slab_middle_A": {"P": 0.18}, "moment_within_spheres_of_topmost_atoms_μB": {"Fe": 2.8}, "their_moment_within_spheres_in_the_crystal_μB": {"Fe": 2.15}}, "ground_state": {"method": "r²SCAN", "program": "dft", "energy_above_hull_meV_per_atom": 0, "magnetic_order": "ferromagnetic"}, "run_times": {"this_property": ["The learned potential PET-OMat, first guess at the structure, which DFT may not use (12 atoms): 8 s on 4 vCPUs (Intel Xeon).", "The learned potential PET-OMat, screening and relaxations of candidate slabs, 3 runs (at most 96 atoms): from 42 s (1 face) to 2.6 min (13 faces) on 16 vCPUs, summing to 4.4 min.", "r²SCAN relaxation in a fixed cell, 3 runs (spin-polarised, cell with vacuum): from 1.9 min (24 atoms, 77 k-points, 5 steps) to 2.4 min (60 atoms, 24 k-points, 9 steps) on 16 vCPUs, summing to 6.2 min.", "r²SCAN single point, 2 runs (spin-polarised): 68 s (12 atoms, 1,620 k-points) and 3.5 min (60 atoms, 54 k-points, cell with vacuum) on 16 vCPUs.", "r²SCAN single point, 4 runs (spin-polarised): from 4 s (12 atoms, 1,728 k-points) to 7 s (24 atoms, 160 k-points, cell with vacuum) on one H100 GPU, summing to 19 s.", "Together these used 4.0 vCPU-hours and 19 s of an H100.", "These runs were for 3 cuts of its faces together."]}}